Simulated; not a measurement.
{"material": "amorphous Zr₂Al₂O₇", "defect": "interstitial Ag", "method": "These results are calculated by density functional theory, in the hybrid HSE06 unless a key names another functional. The film is modelled by 6 periodic cells, with no surface, which were chosen from 8 for a low energy and a wide gap. First the learned potential PET-MAD-S 1.6 quenched them from the melt at about 60 K/ps, with springs to keep hot anions from pairing. r²SCAN then aged each by keeping whichever of over 100 local disturbances lowered it, and r²SCAN+rVV10 relaxed it to zero stress. Plain r²SCAN then relaxed its atoms once more. Each site is a random hollow of a cell. The film only relaxes about the defect, and isn't melted or annealed with it, so an impurity that was there during growth may be bonded otherwise. The search can move the defect by a bond or more, and to another place at each charge. Our plane-wave PAW DFT code relaxed each charge at fixed volume and spin, first in r²SCAN (500 eV) from distorted starts and from the neighbouring charges' structures, and then in HSE06 (450 eV) from the best of those, and at some sites also from the bond that two holes make in the cell with nothing added, at Γ. Spin–orbit coupling and zero-point motion are left out. Charged cells have Kumagai and Oba's correction, and vertical levels that of Gake et al., both in our own code, with the film's dielectric constants from perturbation theory in r²SCAN, at Γ in one to three of its cells. A carrier that is trapped away from the defect gets a point charge of its own, even in a neutral cell. Where such a neutral has one pair and no spin, the defect's point charge is shifted by the dipole of the ions' moves. With a distant carrier the correction is rough, and can be off by more than the error stated below.", "known_error": "In our tests, mostly on vacancies, H and main-group guests in oxides and nitrides, a site's thermodynamic level in HSE06 moved by 0.05 eV in VASP at the same structures (root mean square), by 0.2 in a cell four times as large, and by 0.2 with 60% more starts, which moved a mean of six sites by 0.1. Most hardly moved, and a few by 1 eV or more. Those starts moved HSE06's vertical levels by 0.4 eV, and formation energies in both HSE06 and r²SCAN by 0.2, apart from two sites in Si₃N₄. Where we compared them, HSE06's gaps of such cells lay from about 1.5 eV under measured ones (SiO₂ and AlN) to about 1 over (Nb₂O₅), so whether a level near an edge is in a real film's gap isn't settled.", "check_against_measurements": "In HSE06, eleven vertical levels in amorphous oxides were 0.9 eV from measured absorption, photoemission and detrapping energies (root mean square), which misses our bar of 0.6, though an absorption also has the attraction that these leave out. The error in a change was 1.2 eV, against 2.1 for predicting none. HSE06's thermodynamic levels in two silicate glasses failed against redox potentials in melts: under 80% of pairs were in order, and changes were worse than predicting none. A melt compensates each charge and these cells don't, and the errors follow the defect's charge, by about 1 eV for each unit.", "definitions": "A level is the Fermi level at which two relaxed charges are equal in energy, whatever barrier lies between them. A vertical level keeps the atoms of its first charge, and has no attraction between electron and hole. Each method's edges are its own highest filled and lowest empty levels of the same cell with nothing added. They can be tail states, and they and the film's own traps can lie on the miscoordinated atoms that a fast quench leaves. U is the level at which a charge gains an electron less that at which it loses one. It is given only at sites where every carrier is on or beside the defect, and the spin on the Ag changes in both steps with no bond between anions made or broken, so its mean needn't be the difference of the mean levels. A carrier counts as spread if under about half of it lies in a sphere of 15 atoms' volume. So small a cell can't hold a shallow, hydrogen-like state. A state with no unpaired electron is spin-restricted. Each method has its own state of each charge, which is the lowest that it found before any correction, except that one with a spread carrier has to be 0.7 eV lower to count, and one with a carrier trapped elsewhere 0.5 eV. Charges that weren't tried can be lower, as the film itself can trap further carriers. A bond is any contact within 0.45 Å of the covalent radii's sum that no third atom bridges at over 80°. But two cations, or two anions, that have two N or O neighbours in common count as bonded only if they share a filled orbital near the gap. Formation energies have the Fermi level at the method's own valence edge, and exchange atoms with fcc Ag. They leave out what the glass itself gained, where undoing the defect shows a gain. If the Ag held all the change, its formal valence would be the charge. An atom's spin or share is that in its Voronoi cell. Where a state lists contacts between the film's cations, two that have an N or O neighbour in common appear only if they share a filled orbital near the gap. A real bond can be missing from that list.", "charges_tried": ["+3", "+2", "+1", "0", "−1"], "site": "3 of 6", "place_angstrom": [8.98, 2.96, 8.87], "the_host_cells_atoms_by_number_of_bonds_in_r2scan": {"Al": {"4": 6, "5": 11, "6": 3}, "O": {"2": 1, "3": 41, "4": 27, "5": 1}, "Zr": {"6": 5, "7": 9, "8": 6}}, "structure_before_relaxing_made_from_the_r2scan_host": {"lattice_angstrom": [[10.714, -0.112, -0.117], [-0.111, 10.955, 0.181], [-0.117, 0.184, 10.579]], "positions_angstrom": {"Al1": [8.22, 5.97, 4.53], "Al2": [-0.12, 9.54, 8.45], "Al3": [1.67, 11.92, 8.99], "Al4": [3.03, 5.37, 9.95], "Al5": [2.36, 6.04, 5.57], "Al6": [3.88, 1.42, 3.73], "Al7": [2.24, 8.37, 7.06], "Al8": [3.09, 9.42, 4.25], "Al9": [5.32, 5.04, 1.35], "Al10": [0.44, 10.5, 5.94], "Al11": [8.19, 6.18, 1.5], "Al12": [6.21, 10.92, 4.42], "Al13": [10.07, 7.25, 6.2], "Al14": [9.05, 4.87, 7.51], "Al15": [2.43, 8.72, 9.98], "Al16": [0.48, 9.7, 2.77], "Al17": [6.4, 0.67, 9.99], "Al18": [9.58, 0.92, 4.0], "Al19": [8.04, 8.99, 10.18], "Al20": [10.27, 1.46, 7.39], "O21": [3.46, 7.43, 6.14], "O22": [1.35, 4.75, 6.34], "O23": [5.18, 2.95, 7.46], "O24": [4.55, 4.38, 10.53], "O25": [7.58, 3.0, 1.59], "O26": [10.49, 10.19, 4.18], "O27": [0.03, 1.33, 9.42], "O28": [7.52, 8.66, 8.51], "O29": [3.18, 10.85, 3.2], "O30": [9.52, 5.05, 0.88], "O31": [9.71, 9.64, 9.77], "O32": [1.08, 7.31, 6.11], "O33": [3.54, 7.08, 9.63], "O34": [7.69, 10.77, 10.78], "O35": [8.66, 0.64, 7.5], "O36": [5.28, 4.23, 2.88], "O37": [8.04, 10.95, 4.48], "O38": [4.25, 8.09, 3.63], "O39": [9.62, 4.55, 9.16], "O40": [3.62, 9.01, 1.01], "O41": [9.45, 2.41, 0.06], "O42": [1.24, 5.3, 9.75], "O43": [9.86, 9.13, 6.68], "O44": [9.32, 5.28, 5.77], "O45": [4.66, 10.03, 5.07], "O46": [3.22, 2.28, 2.34], "O47": [9.79, 1.19, 2.27], "O48": [10.56, 1.17, 5.52], "O49": [6.85, 3.41, 5.56], "O50": [5.54, 9.14, 7.09], "O51": [0.85, 3.25, 1.36], "O52": [8.86, 7.26, 0.18], "O53": [2.43, 5.87, 3.78], "O54": [8.99, 2.66, 4.07], "O55": [9.31, 3.02, 7.04], "O56": [4.94, 0.8, 0.14], "O57": [1.74, 8.62, 3.27], "O58": [7.41, 7.53, 2.46], "O59": [2.77, 5.2, 1.28], "O60": [2.07, 10.51, 10.01], "O61": [8.18, 5.06, 3.06], "O62": [6.55, 6.13, 5.12], "O63": [6.73, 2.38, 9.48], "O64": [6.9, 5.35, 0.56], "O65": [1.14, 8.31, 8.6], "O66": [1.11, 2.54, 7.71], "O67": [3.78, 1.5, 5.49], "O68": [9.22, 7.45, 4.58], "O69": [6.28, -2.27, 10.36], "O70": [6.42, 0.61, 5.99], "O71": [7.17, 8.8, 5.33], "O72": [0.19, 4.42, 3.54], "O73": [3.35, 1.3, 7.99], "O74": [9.58, 9.36, 1.94], "O75": [1.88, 2.93, 4.71], "O76": [3.47, 9.21, 8.28], "O77": [1.38, 7.54, 0.54], "O78": [9.65, 6.64, 7.86], "O79": [4.77, 6.65, 1.66], "O80": [1.06, -0.05, 1.41], "O81": [2.39, 2.13, 10.19], "O82": [5.61, 6.62, 7.51], "O83": [6.43, 9.87, 2.97], "O84": [0.66, 10.96, 7.73], "O85": [7.36, 4.45, 8.02], "O86": [3.86, 4.81, 5.86], "O87": [3.2, 4.16, 8.53], "O88": [5.94, 11.2, 8.5], "O89": [2.13, 9.81, 5.86], "O90": [5.67, 1.46, 3.52], "Zr91": [3.04, 0.32, 0.98], "Zr92": [10.71, 3.5, 5.26], "Zr93": [9.77, 0.45, 11.0], "Zr94": [5.72, 4.83, 6.61], "Zr95": [4.5, 0.0, 6.83], "Zr96": [7.2, 2.18, 7.24], "Zr97": [2.76, 7.1, 2.16], "Zr98": [7.54, 9.91, 7.02], "Zr99": [5.23, 8.06, 8.8], "Zr100": [9.63, 3.32, 2.13], "Zr101": [2.14, 3.94, 2.8], "Zr102": [8.36, 9.04, 3.54], "Zr103": [10.45, 6.58, 9.86], "Zr104": [5.53, 8.5, 1.83], "Zr105": [5.37, 7.84, 5.46], "Zr106": [7.83, 4.01, 10.19], "Zr107": [4.36, 2.7, 9.4], "Zr108": [0.49, 3.38, 9.95], "Zr109": [6.79, 3.18, 3.46], "Zr110": [2.87, 3.12, 6.61], "Ag111": [8.98, 2.96, 8.87]}}, "gap_in_hse06_ev": 5.06, "gap_in_r2scan_ev": 3.94, "levels": [{"charges": "+3/+2", "above_valence_edge_in_hse06_ev": 1.12, "below_conduction_edge_in_hse06_ev": 3.94, "above_valence_edge_in_r2scan_ev": -0.3, "notes_on_hse06": ["Here a carrier lies mainly on the film's atoms beyond the defect's first neighbours at charge +3, in a trap that the film has anyway or that the defect made."]}, {"charges": "+2/+1", "above_valence_edge_in_hse06_ev": 0.66, "below_conduction_edge_in_hse06_ev": 4.4, "above_valence_edge_in_r2scan_ev": 0.18}, {"charges": "+1/0", "above_valence_edge_in_hse06_ev": 4.62, "below_conduction_edge_in_hse06_ev": 0.44, "above_valence_edge_in_r2scan_ev": 3.76}, {"charges": "0/−1", "above_valence_edge_in_hse06_ev": 3.58, "below_conduction_edge_in_hse06_ev": 1.49, "above_valence_edge_in_r2scan_ev": 2.78}, {"charges": "+3/+1", "above_valence_edge_in_hse06_ev": 0.89, "below_conduction_edge_in_hse06_ev": 4.17, "above_valence_edge_in_r2scan_ev": -0.06, "notes_on_hse06": ["Here a carrier lies mainly on the film's atoms beyond the defect's first neighbours at charge +3, in a trap that the film has anyway or that the defect made."]}, {"charges": "+1/−1", "above_valence_edge_in_hse06_ev": 4.1, "below_conduction_edge_in_hse06_ev": 0.96, "above_valence_edge_in_r2scan_ev": 3.27}], "vertical_levels": [{"from_charge": "+2", "to_charge": "+1", "above_valence_edge_in_hse06_ev": 1.94, "below_conduction_edge_in_hse06_ev": 3.12}, {"from_charge": "+1", "to_charge": "+2", "above_valence_edge_in_hse06_ev": -0.5, "below_conduction_edge_in_hse06_ev": 5.57, "notes_on_hse06": ["Here it lies within the valence band."]}, {"from_charge": "0", "to_charge": "+1", "above_valence_edge_in_hse06_ev": 2.81, "below_conduction_edge_in_hse06_ev": 2.25}, {"from_charge": "0", "to_charge": "−1", "above_valence_edge_in_hse06_ev": 4.86, "below_conduction_edge_in_hse06_ev": 0.2}, {"from_charge": "−1", "to_charge": "0", "above_valence_edge_in_hse06_ev": 2.44, "below_conduction_edge_in_hse06_ev": 2.62}], "u_by_charge_in_hse06_ev": {"+1": 3.96, "0": -1.05}, "gained_by_the_glass_itself_in_hse06_ev": 0.08, "gained_by_the_glass_itself_in_r2scan_ev": 0.05, "states_in_hse06": [{"charge": "+3", "unpaired_electrons": 0, "carriers": "some trapped elsewhere in the film", "lowest_of_the_charges_tried_at_fermi_levels": "below 0.89 eV", "formation_energy_in_r2scan_ev": -0.33, "correction_included_in_hse06_ev": 1.74, "bonds_of_the_added_Ag": "O at 2.19, O at 2.30, O at 2.41, O at 2.46, Al at 2.65 Å", "new_bonds_between_anions": ["O22–O75 at 1.46 Å"], "trapped_pairs": [{"what": "two holes, in a new bond", "mainly_on": [{"atom": "O22", "from_the_added_atom_angstrom": 7.4, "bonds": "O at 1.46, Al at 1.88, Zr at 2.13 Å"}, {"atom": "O75", "from_the_added_atom_angstrom": 6.8, "bonds": "O at 1.46, Zr at 2.09, Zr at 2.16, Zr at 2.71 Å"}]}], "other_minima": [{"uncorrected_energy_over_this_in_hse06_ev": 0.55, "unpaired_electrons": 0, "carriers": "on or beside the defect"}, {"uncorrected_energy_over_this_in_hse06_ev": 0.87, "unpaired_electrons": 2}, {"uncorrected_energy_over_this_in_hse06_ev": 0.94, "unpaired_electrons": 0, "carriers": "on or beside the defect"}], "unpaired_electrons_tried_in_either_method": [0, 2], "starts": {"HSE06": 4, "r²SCAN": 21}, "largest_force_ev_per_angstrom": 0.045, "relaxed_positions_of_atoms_that_moved_over_0.15_angstrom": {"Al4": [2.82, 5.48, 9.8], "Al5": [2.5, 6.02, 5.39], "Al15": [2.39, 8.61, 9.85], "Al17": [6.37, 0.38, 9.84], "O21": [3.55, 7.39, 6.0], "O22": [1.4, 4.59, 5.94], "O24": [5.27, 3.9, 10.63], "O30": [9.65, 5.19, 1.08], "O32": [1.16, 7.09, 6.12], "O39": [9.38, 4.67, 9.32], "O41": [9.29, 2.43, 0.04], "O42": [1.09, 5.3, 9.59], "O44": [9.23, 5.14, 5.81], "O46": [3.09, 2.45, 2.81], "O50": [5.52, 8.94, 6.95], "O51": [0.82, 3.32, 1.17], "O53": [2.47, 5.87, 3.6], "O55": [9.37, 3.03, 7.19], "O56": [5.01, 0.59, 0.17], "O59": [3.12, 5.05, 1.02], "O60": [1.95, 10.37, 9.93], "O62": [6.53, 6.18, 5.29], "O63": [6.7, 2.08, 9.31], "O66": [1.17, 2.59, 7.86], "O67": [3.56, 1.45, 5.56], "O72": [0.23, 4.19, 3.52], "O75": [1.78, 3.4, 5.19], "O81": [2.54, 1.93, 10.29], "O82": [5.61, 6.42, 7.96], "O85": [7.3, 4.31, 8.05], "O87": [3.31, 4.13, 8.76], "O88": [5.8, 10.64, 8.53], "O90": [5.68, 1.51, 3.68], "Zr91": [3.04, 0.06, 0.87], "Zr92": [10.34, 3.45, 5.23], "Zr94": [5.67, 4.89, 6.77], "Zr95": [4.41, -0.16, 6.83], "Zr97": [2.81, 7.18, 2.03], "Zr101": [2.12, 4.03, 2.58], "Zr103": [10.32, 6.58, 9.93], "Zr105": [5.38, 7.9, 5.23], "Zr106": [7.47, 3.91, 10.25], "Zr107": [4.43, 2.54, 9.52], "Zr108": [0.24, 3.43, 9.83], "Zr109": [6.7, 3.38, 3.56], "Zr110": [3.01, 3.03, 6.84], "Ag111": [6.96, 1.09, 12.32]}}, {"charge": "+2", "unpaired_electrons": 1, "carriers": "on or beside the defect", "formation_energy_in_r2scan_ev": -0.63, "correction_included_in_hse06_ev": 0.96, "bonds_of_the_added_Ag": "O at 2.09, O at 2.10, O at 2.23, O at 2.36 Å", "atoms_with_most_spin": [{"atom": "Ag111", "spin": 0.46}, {"atom": "O90", "spin": 0.17, "from_the_added_atom_angstrom": 2.2, "bonds": "Al at 1.87, Al at 1.93, Zr at 2.19, Ag at 2.23 Å"}, {"atom": "O83", "spin": 0.13, "from_the_added_atom_angstrom": 2.1, "bonds": "Al at 1.88, Zr at 2.06, Ag at 2.10, Zr at 2.36 Å"}, {"atom": "O25", "spin": 0.12, "from_the_added_atom_angstrom": 2.1, "bonds": "Ag at 2.09, Zr at 2.11, Zr at 2.19, Zr at 2.24 Å"}], "other_minima": [{"uncorrected_energy_over_this_in_hse06_ev": 0.22, "unpaired_electrons": 1, "carriers": "some trapped elsewhere in the film"}], "unpaired_electrons_tried_in_either_method": [1], "starts": {"HSE06": 3, "r²SCAN": 16}, "largest_force_ev_per_angstrom": 0.04, "relaxed_positions_of_atoms_that_moved_over_0.15_angstrom": {"Al1": [8.18, 6.0, 4.71], "Al4": [2.89, 5.55, 9.79], "Al5": [2.43, 5.9, 5.43], "Al9": [5.22, 4.98, 1.24], "Al12": [6.2, 10.84, 4.57], "Al14": [9.0, 4.89, 7.66], "Al17": [6.35, 0.45, 9.82], "O21": [3.52, 7.32, 6.06], "O22": [1.46, 4.49, 6.03], "O24": [5.37, 3.86, 10.58], "O25": [7.55, 2.91, 1.72], "O30": [9.7, 5.2, 1.17], "O32": [1.13, 7.1, 6.14], "O39": [9.46, 4.64, 9.36], "O46": [3.38, 2.16, 2.03], "O50": [5.58, 8.85, 6.98], "O53": [2.47, 5.81, 3.58], "O55": [9.37, 3.02, 7.19], "O59": [3.24, 5.01, 0.98], "O61": [8.12, 5.09, 3.22], "O62": [6.55, 6.2, 5.41], "O63": [6.77, 2.09, 9.24], "O64": [6.98, 5.35, 0.7], "O67": [3.75, 1.23, 5.54], "O68": [9.19, 7.45, 4.74], "O71": [7.07, 9.0, 5.19], "O72": [0.44, 3.96, 3.59], "O75": [2.78, 2.93, 4.34], "O82": [5.62, 6.4, 8.13], "O83": [6.39, 10.0, 2.9], "O87": [3.48, 4.32, 8.67], "O88": [5.85, 10.58, 8.56], "Zr92": [10.51, 3.52, 5.35], "Zr94": [5.61, 4.9, 6.9], "Zr95": [4.44, -0.21, 6.84], "Zr101": [2.37, 3.85, 2.59], "Zr103": [10.36, 6.53, 9.98], "Zr105": [5.31, 7.85, 5.26], "Zr106": [7.51, 3.87, 10.25], "Zr109": [6.74, 3.42, 3.61], "Zr110": [3.01, 2.96, 6.45], "Ag111": [6.83, 1.1, 12.45]}}, {"charge": "+1", "unpaired_electrons": 0, "carriers": "on or beside the defect", "lowest_of_the_charges_tried_at_fermi_levels": "above 0.89 eV and below 4.10 eV", "formation_energy_in_r2scan_ev": -0.45, "correction_included_in_hse06_ev": 0.36, "bonds_of_the_added_Ag": "O at 2.22, O at 2.31, O at 2.32, O at 2.37, Al at 2.60 Å", "unpaired_electrons_tried_in_either_method": [0, 2], "starts": {"HSE06": 1, "r²SCAN": 18}, "largest_force_ev_per_angstrom": 0.014, "relaxed_positions_of_atoms_that_moved_over_0.15_angstrom": {"Al1": [8.18, 6.01, 4.69], "Al4": [2.87, 5.54, 9.8], "Al5": [2.43, 5.89, 5.43], "Al6": [3.75, 1.53, 3.77], "Al7": [2.27, 8.23, 7.0], "Al14": [8.99, 4.89, 7.67], "Al17": [6.38, 0.42, 9.8], "O21": [3.53, 7.32, 6.04], "O22": [1.45, 4.47, 6.03], "O24": [5.37, 3.84, 10.61], "O30": [9.71, 5.2, 1.16], "O32": [1.13, 7.08, 6.13], "O39": [9.45, 4.64, 9.37], "O46": [3.36, 2.14, 2.05], "O50": [5.55, 8.86, 6.97], "O53": [2.47, 5.81, 3.59], "O55": [9.38, 3.03, 7.2], "O56": [4.96, 0.63, 0.04], "O59": [3.25, 5.01, 0.99], "O61": [8.13, 5.1, 3.21], "O62": [6.54, 6.19, 5.37], "O63": [6.75, 2.08, 9.23], "O67": [3.6, 1.18, 5.57], "O70": [6.36, 0.55, 6.13], "O72": [0.45, 3.95, 3.59], "O75": [2.81, 2.97, 4.35], "O82": [5.62, 6.4, 8.1], "O85": [7.33, 4.31, 8.08], "O87": [3.45, 4.3, 8.7], "O88": [5.83, 10.56, 8.55], "O89": [2.08, 9.66, 5.81], "O90": [5.6, 1.55, 3.75], "Zr92": [10.49, 3.53, 5.33], "Zr94": [5.63, 4.9, 6.86], "Zr95": [4.42, -0.22, 6.84], "Zr101": [2.37, 3.84, 2.59], "Zr103": [10.35, 6.54, 9.98], "Zr105": [5.34, 7.87, 5.24], "Zr106": [7.51, 3.86, 10.28], "Zr109": [6.74, 3.37, 3.58], "Zr110": [3.0, 2.96, 6.47], "Ag111": [6.41, 1.26, 12.26]}}, {"charge": "0", "unpaired_electrons": 1, "carriers": "on or beside the defect", "formation_energy_in_r2scan_ev": 3.31, "bonds_of_the_added_Ag": "O at 2.28, O at 2.47, O at 2.51, Al at 2.52, Zr at 3.09 Å", "atoms_with_most_spin": [{"atom": "Ag111", "spin": 0.32}, {"atom": "O34", "spin": 0.11, "from_the_added_atom_angstrom": 2.9, "bonds": "Al at 1.81, Al at 1.82, Zr at 2.08 Å"}, {"atom": "Al17", "spin": 0.1, "from_the_added_atom_angstrom": 2.5, "bonds": "O at 1.75, O at 1.82, O at 1.84, O at 1.85, Ag at 2.52 Å"}], "unpaired_electrons_tried_in_either_method": [1], "starts": {"HSE06": 1, "r²SCAN": 19}, "largest_force_ev_per_angstrom": 0.021, "relaxed_positions_of_atoms_that_moved_over_0.15_angstrom": {"Al1": [8.18, 6.0, 4.72], "Al2": [0.07, 9.43, 8.39], "Al4": [2.84, 5.55, 9.79], "Al5": [2.47, 5.88, 5.42], "Al6": [3.74, 1.55, 3.75], "Al7": [2.35, 8.22, 6.96], "Al9": [5.2, 5.0, 1.25], "Al11": [8.19, 6.17, 1.68], "Al12": [6.15, 10.99, 4.55], "Al14": [8.99, 4.92, 7.71], "Al17": [6.45, 0.38, 9.89], "Al19": [8.13, 8.87, 10.09], "O21": [3.61, 7.31, 6.01], "O22": [1.47, 4.49, 6.06], "O24": [5.34, 3.85, 10.61], "O25": [7.62, 3.03, 1.78], "O28": [7.51, 8.46, 8.48], "O30": [9.75, 5.28, 1.27], "O31": [9.9, 8.96, 9.67], "O32": [1.19, 7.08, 6.07], "O34": [8.03, 10.67, 10.22], "O35": [8.66, 0.64, 7.32], "O37": [7.99, 11.07, 4.35], "O38": [4.15, 8.17, 3.52], "O39": [9.38, 4.71, 9.43], "O42": [1.1, 5.34, 9.64], "O43": [10.04, 9.06, 6.64], "O44": [9.28, 5.17, 5.87], "O46": [3.33, 2.16, 2.04], "O47": [9.95, 1.32, 2.34], "O50": [5.55, 8.88, 6.96], "O51": [0.88, 3.37, 1.24], "O52": [8.72, 7.21, 0.31], "O53": [2.49, 5.82, 3.58], "O55": [9.37, 3.04, 7.26], "O56": [4.91, 0.64, 0.0], "O58": [7.4, 7.56, 2.62], "O59": [3.23, 5.04, 0.99], "O61": [8.11, 5.08, 3.25], "O62": [6.54, 6.22, 5.4], "O63": [6.76, 2.08, 9.25], "O64": [6.94, 5.35, 0.72], "O65": [1.3, 8.2, 8.48], "O67": [3.65, 1.22, 5.57], "O69": [6.37, -2.11, 10.41], "O71": [7.28, 8.9, 5.39], "O72": [0.45, 3.99, 3.65], "O75": [2.79, 2.97, 4.36], "O82": [5.59, 6.38, 8.15], "O83": [6.33, 9.77, 3.18], "O87": [3.39, 4.26, 8.72], "O88": [5.85, 10.6, 8.56], "O89": [2.09, 9.68, 5.81], "O90": [5.6, 1.55, 3.67], "Zr92": [10.51, 3.52, 5.39], "Zr93": [9.7, 0.57, 11.1], "Zr94": [5.63, 4.93, 6.86], "Zr95": [4.44, -0.19, 6.86], "Zr98": [7.46, 9.87, 7.15], "Zr100": [9.7, 3.44, 2.19], "Zr101": [2.36, 3.86, 2.6], "Zr103": [10.32, 6.71, 9.99], "Zr105": [5.4, 7.96, 5.19], "Zr106": [7.48, 3.85, 10.31], "Zr108": [0.34, 3.45, 9.9], "Zr109": [6.7, 3.37, 3.58], "Zr110": [3.0, 2.97, 6.5], "Ag111": [6.89, 1.02, 12.28]}}, {"charge": "−1", "unpaired_electrons": 0, "carriers": "on or beside the defect", "lowest_of_the_charges_tried_at_fermi_levels": "above 4.10 eV", "formation_energy_in_r2scan_ev": 6.09, "correction_included_in_hse06_ev": -0.22, "bonds_of_the_added_Ag": "O at 2.42, Al at 2.44, Al at 2.86, Zr at 2.96 Å", "unpaired_electrons_tried_in_either_method": [0], "starts": {"HSE06": 1, "r²SCAN": 19}, "largest_force_ev_per_angstrom": 0.042, "relaxed_positions_of_atoms_that_moved_over_0.15_angstrom": {"Al1": [8.2, 5.99, 4.71], "Al2": [0.13, 9.42, 8.41], "Al4": [2.84, 5.54, 9.79], "Al5": [2.5, 5.9, 5.4], "Al6": [3.73, 1.54, 3.76], "Al7": [2.38, 8.21, 6.93], "Al9": [5.21, 5.03, 1.24], "Al11": [8.21, 6.15, 1.68], "Al12": [6.12, 11.0, 4.6], "Al13": [10.22, 7.23, 6.24], "Al14": [9.0, 4.9, 7.7], "Al17": [6.46, 0.35, 9.99], "Al19": [8.14, 8.81, 10.09], "O21": [3.64, 7.35, 5.95], "O22": [1.48, 4.5, 6.05], "O24": [5.33, 3.88, 10.59], "O25": [7.61, 2.99, 1.78], "O28": [7.5, 8.35, 8.49], "O29": [3.05, 10.92, 3.23], "O30": [9.76, 5.24, 1.29], "O31": [9.93, 8.87, 9.64], "O32": [1.22, 7.07, 6.06], "O34": [8.09, 10.61, 10.02], "O35": [8.66, 0.67, 7.26], "O37": [7.92, 11.09, 4.28], "O38": [4.12, 8.19, 3.5], "O39": [9.37, 4.69, 9.44], "O42": [1.1, 5.32, 9.66], "O43": [10.1, 9.03, 6.67], "O44": [9.29, 5.14, 5.87], "O46": [3.32, 2.16, 2.05], "O47": [9.93, 1.29, 2.33], "O50": [5.57, 8.89, 6.97], "O52": [8.75, 7.17, 0.32], "O53": [2.5, 5.82, 3.57], "O55": [9.37, 3.04, 7.26], "O56": [4.81, 0.68, -0.06], "O58": [7.44, 7.55, 2.61], "O59": [3.25, 5.05, 1.0], "O60": [1.96, 10.43, 9.92], "O61": [8.1, 5.06, 3.25], "O62": [6.56, 6.25, 5.38], "O63": [6.76, 2.07, 9.26], "O64": [6.96, 5.33, 0.73], "O65": [1.34, 8.18, 8.47], "O67": [3.65, 1.24, 5.59], "O70": [6.36, 0.56, 6.16], "O71": [7.46, 8.89, 5.54], "O72": [0.45, 3.98, 3.65], "O75": [2.79, 2.98, 4.36], "O82": [5.57, 6.35, 8.15], "O83": [6.26, 9.48, 3.54], "O87": [3.35, 4.24, 8.71], "O88": [5.83, 10.57, 8.64], "O89": [2.06, 9.67, 5.8], "O90": [5.58, 1.52, 3.66], "Zr92": [10.53, 3.5, 5.4], "Zr93": [9.64, 0.52, 11.08], "Zr94": [5.65, 4.95, 6.82], "Zr95": [4.44, -0.17, 6.91], "Zr98": [7.47, 9.86, 7.27], "Zr101": [2.35, 3.86, 2.6], "Zr103": [10.34, 6.7, 9.98], "Zr105": [5.49, 8.06, 5.16], "Zr106": [7.48, 3.83, 10.32], "Zr108": [0.34, 3.42, 9.93], "Zr109": [6.69, 3.35, 3.56], "Zr110": [3.0, 2.99, 6.51], "Ag111": [6.97, 0.81, 12.34]}}]}